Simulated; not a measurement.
{"formula": "Ti3Ni4Al2", "space_group": "P-3m1", "property": "relaxed structure and formation energy", "method": {"name": "r²SCAN", "program": "dft", "known_error": "On alloys and other crystals with few anions or none in our tests, it missed measured formation enthalpies by 0.05 eV per atom and volumes by 1.5% on average. Its competing phases and elements may have used one too. Put on one zero, their energies agreed within 0.13 meV per atom in nine of ten, but about one magnetic run in fifty ended in another state."}, "notes": ["A learned potential took the relaxation's first steps, and DFT finished it. No distortion of lower symmetry was looked for, except any that an order of spins or orbitals brings, so the crystal may be unstable against one.", "The hull is built from a list of measured and predicted phases of these elements, in the same method. Most of those were relaxed by a learned potential and then loosely by DFT, which in a few left the potential's cell as it was.", "In our tests the cohesive energies of 22 transition metals missed by 0.4 eV per atom on average, and a compound carries its elements' errors in proportion.", "The states at the Fermi level are averaged over about 0.1 eV.", "A label such as Ti1 counts that element's sites, in the structure's order.", "The formation energy is relative to ω-Ti (lower in r²SCAN than its usual form), ferromagnetic fcc Ni and fcc Al.", "Our list of phases has no other structure of this formula, so none was compared."], "values": {"formation_energy_eV_per_atom": -0.55, "energy_above_hull_meV_per_atom": 26, "cohesive_energy_eV_per_atom": 4.98, "band_gap_eV": 0.0, "states_at_fermi_level_per_eV_per_atom": 0.8, "unenhanced_sommerfeld_coefficient_mJ_per_K2_per_mol_of_atoms": 1.89, "density_g_per_cm3": 6.16, "volume_Å3_per_atom": 12.95, "magnetic_order": "none", "dimensions_of_bonding": 3, "is_polar": false, "nearest_neighbours_Å": {"Ni–Al": 2.45, "Ti–Ni": 2.48}, "neighbours": {"Ti1": "8 Ni (6 at 2.50 and 2 at 2.64 Å) and 6 Al at 2.94 Å", "Ti2": "7 Ni (3 at 2.48, 1 at 2.58 and 3 at 3.07 Å), 3 Ti at 2.70 Å and 4 Al (1 at 2.86 and 3 at 2.87 Å)", "Ni1": "7 Ti (3 at 2.48, 1 at 2.64 and 3 at 3.07 Å), 3 Al at 2.56 Å and 1 Ni at 2.60 Å [3 more Ni at 3.05 Å]", "Ni2": "4 Al (1 at 2.45 and 3 at 2.58 Å), 4 Ti (3 at 2.50 and 1 at 2.58 Å) and 3 Ni at 2.80 Å", "Al": "7 Ni (1 at 2.45, 3 at 2.56 and 3 at 2.58 Å) and 7 Ti (1 at 2.86, 3 at 2.87 and 3 at 2.94 Å)"}, "lowest_mixture_of_other_formulas": [{"formula": "Ti2Ni2Al", "space_group": "P4_2/mnm", "share_of_atoms": 0.556, "formation_energy_eV_per_atom": -0.53, "structure_is_by_analogy": true}, {"formula": "Ni2TiAl", "space_group": "Fm-3m", "share_of_atoms": 0.444, "formation_energy_eV_per_atom": -0.636, "structure_is_from": "the Materials Project"}], "energy_above_that_mixture_meV_per_atom": 26}, "structure": {"cell": {"a": 4.132, "c": 7.881}, "sites": [["Ti", "1a", 0, 0, 0], ["Ti", "2d", "1/3", "2/3", 0.4202], ["Ni", "2c", 0, 0, 0.335], ["Ni", "2d", "1/3", "2/3", 0.093], ["Al", "2d", "1/3", "2/3", 0.7827]], "relaxed_in": "r²SCAN", "before_relaxation": {"source": "a calculated one from the Alexandria database", "space_group": "P-3m1", "cell": {"a": 4.167, "c": 7.939}, "sites": [["Ti", "1a", 0, 0, 0], ["Ti", "2d", "1/3", "2/3", 0.4206], ["Ni", "2c", 0, 0, 0.3351], ["Ni", "2d", "1/3", "2/3", 0.0925], ["Al", "2d", "1/3", "2/3", 0.782]]}}, "notes_on_the_results": {"notes": ["The relaxed crystal is itself among the listed phases, one from Alexandria.", "No lower state came from starting with parallel or opposed spins."]}, "run_times": {"relaxation_and_ground_state": ["The learned potential PET-OMat, first guess at the structure, which DFT may not use (9 atoms): 8 s on 4 vCPUs (AMD EPYC).", "r²SCAN single point, 19 runs (9 atoms): from 7 s (375 k-points, light settings) to 24 s (375 k-points, spin-polarised, light settings) on 4 vCPUs (AMD EPYC), summing to 5.2 min.", "r²SCAN single point, 4 runs (18 atoms, spin-polarised, light settings): from 12 s (225 k-points) to 30 s (250 k-points) on 16 vCPUs (AMD EPYC), summing to 91 s.", "r²SCAN relaxation (9 atoms, 405 k-points, 5 steps): 8 s on 16 vCPUs (AMD EPYC).", "r²SCAN single point with band energies (9 atoms, 450 k-points, bands at 238 k-points): 13 s on 16 vCPUs (AMD EPYC).", "Together these used 51 vCPU-minutes."]}}